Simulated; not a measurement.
{"material": "amorphous SiO₂/largely crystalline HfO₂ with an oxide layer of 75% Mo and 25% Tc", "family": "dipole layers between amorphous silica and largely crystalline hafnia", "design": {"dopant": "Tc", "codopant": "Mo", "share": 75}, "added_cations_1e14_per_cm2": {"Mo": 5.44, "Tc": 1.81}, "method": "Learned potentials made this structure. NEP89 quenched the two films, and PET-MAD relaxed them, and then, with every mass set to 25 u, melted the middle of the stack at 5000 K, held it at 3200 K for 4.5 ps, cooled it to 1400 K in 9 ps and then to 100 K, and relaxed it. r²SCAN at 500 eV (PAW, Γ point, dipole correction) then relaxed it for up to 12 steps, towards 0.12 eV/Å. Atoms tagged 0 stayed where the potentials put them, and those tagged 2 moved as one body. The undoped stacks' and crystalline oxides' values were calculated beforehand in the DFT code, with the same PAW files. A threshold shift is the vacuum step of a blank, which is the same stack with a layer of HfO₂, less this stack's. In trials with Tc alone, no chain of bonds joined the silica to the hafnia in 8 of 11 cells. The shift of such a cell is that of two separate faces with the oxide between them, and not of a bonded gate stack.", "check_against_measurements": "This method missed its check: for six elements, differences between mean shifts were 0.32 V off, where 0.25 was allowed and predicting no change gives 0.44. That supports a large change's direction, and not its size. The other quantities are unchecked. No measured shift was compared for Mo. No measured shift was compared for Tc.", "limits": "There is no silicon channel, gate metal or fixed charge, and the layer was put at the interface by hand. The potentials have no explicit long-range electrostatics. PET-MAD's energies favour large dipoles more than r²SCAN's do, so it probably exaggerates differences between layers. The slab's free faces can set its gap. The melt's height is fixed by an assumed volume for each oxide, which the added thickness mostly repeats.", "note": "This is one small glass. Its step scatters from glass to glass by 0.6 to 1.2 V, depending on the layer, so only the mean of many is a prediction. A state's shares are as the DFT code divides it among the atoms, and another division would give other shares.", "zero_of_the_shifts": "The blank only adds HfO₂ to HfO₂, which should shift nothing, yet its vacuum step lies 0.26 ± 0.05 V from that of the stack with no layer, for an unknown cause. So the zero of these shifts is unsure by about that much, and those from the blank were mostly more negative than the measured ones.", "r2SCAN": {"vacuum_step_hafnia_less_silica_eV": -0.867, "slab_gap_eV": 1.948, "highest_filled_state_shares": {"O": 0.95, "Si": 0.0, "Hf": 0.05, "Mo": 0.0, "Tc": 0.0}, "lowest_empty_state_shares": {"O": 0.49, "Si": 0.0, "Hf": 0.03, "Mo": 0.04, "Tc": 0.44}, "threshold_shift_V": -0.304, "largest_force_left_eV_per_angstrom": 0.534, "dopants": {"Mo": {"effective_coordination_number": 4.13, "oxygen_bond_angstrom": 1.803, "share_of_its_oxygens_on_Si": 0.08, "share_of_its_oxygens_on_Hf": 0.68}, "Tc": {"effective_coordination_number": 4.02, "oxygen_bond_angstrom": 1.734, "share_of_its_oxygens_on_Si": 0.0, "share_of_its_oxygens_on_Hf": 0.5}}, "Si_O_Si_bridges": 47, "oxygens_on_one_Si": 2, "O_O_bonds": 0}, "structure_from_the_learned_potentials": {"cell_angstrom": [10.5, 10.5, 31.0], "elements": "O O O O O Si Si O O O O O O O Si O O Si O O O Si Si Si Si O O Si O O O Si O Si O O O O O O O Si O O O Si O Si O O Si Si O O Si O Si O O Si Si O O O Si O Si O O Si O Si Hf Hf Hf Hf Hf O O O O Hf O O Hf O Hf Hf Hf O O O O Hf O Hf O O O O O O O O O O O O O O O Hf Hf O Hf O Hf O O O Hf O Hf O O O O Hf O Hf O Hf Hf Hf O O O O O O O O O Hf O O O Mo O O O O O O O O Mo Tc O O O O O Mo O O O Tc O Mo O O O Mo Mo O O", "tags": "111011110011111000011110100010110000011011011000010000010010110001100001212121212122212122111222111222212211211212212212111122111111212212212211111111111111111111111111111111111", "positions_angstrom": [[2.701, 8.049, 12.927], [2.345, 8.643, 10.576], [2.268, 4.644, 9.893], [6.349, 4.383, 5.667], [7.046, 8.929, 9.268], [3.521, 6.684, 12.583], [1.916, 4.168, 11.387], [4.663, 7.019, 11.467], [3.03, 7.819, 6.019], [0.044, 4.913, 8.397], [10.336, 0.254, 9.898], [8.272, 3.741, 11.904], [8.501, 9.85, 11.552], [6.182, 2.422, 12.482], [2.231, 9.353, 12.042], [4.617, 9.996, 6.187], [5.6, 1.878, 5.673], [1.66, 4.864, 8.454], [2.139, 3.711, 7.421], [2.633, 5.328, 12.279], [7.354, 7.421, 11.361], [6.761, 3.492, 11.394], [2.493, 9.391, 9.168], [7.954, 4.515, 5.931], [6.086, 6.482, 10.862], [3.749, 8.804, 8.368], [10.024, 2.492, 7.353], [2.183, 3.877, 5.8], [6.667, 2.942, 9.852], [4.959, 3.397, 7.746], [0.656, 9.801, 12.228], [9.641, 3.123, 11.352], [3.728, 3.622, 5.37], [8.817, 10.15, 6.067], [9.662, 0.844, 5.335], [1.021, 2.878, 5.205], [1.15, 9.013, 8.366], [1.146, 10.427, 18.629], [6.235, 6.498, 9.232], [2.187, 6.271, 7.858], [9.419, 3.036, 9.753], [3.077, 1.349, 10.691], [5.723, 0.973, 8.146], [9.483, 8.338, 9.737], [2.543, 0.516, 9.385], [6.803, 7.678, 8.218], [1.872, 5.429, 5.392], [10.202, 9.527, 8.85], [5.679, 7.827, 7.049], [3.184, 0.189, 11.827], [5.149, 3.364, 6.119], [10.038, 2.383, 5.725], [9.385, 9.998, 7.568], [8.171, 4.303, 7.546], [5.798, 0.552, 6.564], [4.378, 2.097, 10.12], [9.48, 3.697, 8.295], [8.848, 3.365, 5.185], [9.86, 1.646, 12.002], [4.233, 8.568, 6.854], [8.074, 8.636, 10.532], [6.085, 4.962, 11.435], [7.244, 10.468, 6.184], [8.555, 5.945, 5.414], [9.135, 7.288, 6.134], [2.271, 2.572, 11.412], [5.439, 2.368, 8.936], [8.223, 7.359, 7.493], [0.26, 7.228, 6.312], [1.817, 6.752, 6.347], [8.934, 8.699, 5.332], [9.962, 0.119, 11.476], [0.956, 1.335, 25.379], [7.397, 6.626, 20.368], [3.551, 3.086, 24.294], [2.401, 7.001, 20.457], [8.799, 6.586, 24.271], [8.871, 5.405, 19.782], [2.434, 4.834, 23.998], [8.854, 6.446, 22.127], [7.679, 4.836, 23.986], [4.71, 5.094, 21.709], [4.921, 3.09, 25.767], [7.364, 10.08, 25.804], [6.216, 1.334, 25.39], [0.726, 6.311, 21.235], [3.552, 6.587, 24.291], [10.302, 1.521, 21.665], [8.797, 10.085, 24.27], [2.108, 3.083, 25.815], [3.938, 3.259, 22.092], [5.983, 6.956, 21.791], [7.632, 3.731, 18.035], [6.216, 4.835, 25.387], [10.166, 3.085, 25.746], [0.96, 4.833, 25.381], [5.23, 0.049, 13.491], [1.531, 1.106, 20.719], [3.343, 4.15, 16.198], [4.961, 1.342, 23.809], [4.961, 8.336, 23.807], [7.365, 6.586, 25.802], [2.106, 6.586, 25.808], [9.43, 0.942, 19.879], [7.68, 8.335, 23.983], [10.208, 1.339, 23.789], [3.783, 1.08, 20.313], [8.981, 3.03, 22.119], [10.209, 8.339, 23.791], [7.115, 1.269, 15.015], [6.767, 1.451, 20.389], [6.217, 8.333, 25.386], [8.196, 8.004, 17.481], [7.364, 3.087, 25.804], [0.96, 8.336, 25.378], [6.892, 7.023, 18.526], [3.549, 10.089, 24.29], [4.92, 10.089, 25.762], [7.826, 9.841, 18.358], [2.105, 10.086, 25.811], [10.129, 8.145, 21.669], [10.046, 3.394, 19.52], [7.812, 10.28, 20.414], [9.303, 10.137, 22.055], [10.167, 6.587, 25.745], [4.92, 6.587, 25.767], [3.927, 9.782, 22.132], [0.111, 1.796, 18.375], [3.187, 5.011, 20.319], [6.314, 2.959, 19.312], [3.449, 8.887, 19.732], [9.985, 4.671, 21.41], [8.797, 3.086, 24.271], [2.694, 2.95, 20.533], [2.433, 1.338, 23.996], [10.208, 4.834, 23.793], [1.05, 3.349, 21.652], [2.435, 8.339, 23.998], [4.959, 4.84, 23.808], [5.988, 9.006, 20.175], [10.164, 10.091, 25.744], [7.68, 1.335, 23.992], [5.981, 4.317, 15.278], [3.401, 2.324, 17.202], [4.125, 3.225, 13.644], [10.115, 3.386, 16.996], [3.54, 0.358, 17.952], [5.409, 8.875, 21.858], [0.332, 4.156, 11.727], [10.391, 9.906, 15.089], [1.553, 1.331, 16.409], [1.94, 2.68, 18.561], [2.4, 10.359, 14.151], [0.5, 5.57, 18.257], [4.444, 3.016, 18.754], [6.257, 4.666, 20.476], [7.574, 0.438, 16.716], [2.726, 10.421, 19.481], [8.778, 5.965, 16.954], [8.664, 8.275, 20.272], [6.397, 1.374, 17.609], [3.548, 6.783, 22.113], [2.06, 8.91, 16.448], [9.24, 4.57, 17.971], [4.239, 6.224, 14.006], [9.198, 1.038, 16.952], [10.214, 8.115, 17.525], [1.465, 10.244, 15.552], [7.452, 9.211, 16.022], [4.379, 4.541, 14.777], [6.704, 9.939, 22.34], [1.285, 8.726, 20.84], [1.388, 6.373, 15.739], [1.137, 6.952, 17.312], [5.558, 1.569, 14.069], [2.591, 7.066, 18.367], [4.503, 1.646, 15.569]]}, "structure_after_r2SCAN": {"cell_angstrom": [10.5, 10.5, 31.0], "elements": "O O O O O Si Si O O O O O O O Si O O Si O O O Si Si Si Si O O Si O O O Si O Si O O O O O O O Si O O O Si O Si O O Si Si O O Si O Si O O Si Si O O O Si O Si O O Si O Si Hf Hf Hf Hf Hf O O O O Hf O O Hf O Hf Hf Hf O O O O Hf O Hf O O O O O O O O O O O O O O O Hf Hf O Hf O Hf O O O Hf O Hf O O O O Hf O Hf O Hf Hf Hf O O O O O O O O O Hf O O O Mo O O O O O O O O Mo Tc O O O O O Mo O O O Tc O Mo O O O Mo Mo O O", "tags": "111011110011111000011110100010110000011011011000010000010010110001100001212121212122212122111222111222212211211212212212111122111111212212212211111111111111111111111111111111111", "positions_angstrom": [[2.675, 8.104, 12.916], [2.324, 8.664, 10.57], [2.271, 4.638, 9.893], [6.349, 4.383, 5.667], [7.041, 8.932, 9.262], [3.511, 6.757, 12.541], [1.931, 4.192, 11.399], [4.64, 7.058, 11.406], [3.03, 7.819, 6.019], [0.044, 4.913, 8.397], [10.333, 0.256, 9.896], [8.281, 3.818, 11.879], [8.493, 9.853, 11.539], [6.253, 2.473, 12.572], [2.2, 9.388, 12.022], [4.617, 9.996, 6.187], [5.6, 1.878, 5.673], [1.66, 4.864, 8.454], [2.139, 3.711, 7.421], [2.625, 5.389, 12.277], [7.34, 7.423, 11.347], [6.76, 3.515, 11.425], [2.492, 9.407, 9.161], [7.954, 4.515, 5.931], [6.071, 6.49, 10.847], [3.749, 8.804, 8.368], [10.024, 2.492, 7.353], [2.183, 3.877, 5.8], [6.66, 2.935, 9.887], [4.959, 3.397, 7.746], [0.641, 9.845, 12.244], [9.635, 3.152, 11.348], [3.728, 3.622, 5.37], [8.817, 10.15, 6.067], [9.662, 0.844, 5.335], [1.021, 2.878, 5.205], [1.15, 9.013, 8.366], [1.033, 10.985, 18.749], [6.234, 6.494, 9.22], [2.187, 6.271, 7.858], [9.419, 3.039, 9.75], [3.084, 1.362, 10.716], [5.723, 0.973, 8.146], [9.48, 8.338, 9.735], [2.542, 0.526, 9.407], [6.803, 7.678, 8.218], [1.872, 5.429, 5.392], [10.202, 9.527, 8.85], [5.679, 7.827, 7.049], [3.183, 0.199, 11.853], [5.149, 3.364, 6.119], [10.038, 2.383, 5.725], [9.385, 9.998, 7.568], [8.171, 4.303, 7.546], [5.798, 0.552, 6.564], [4.379, 2.098, 10.122], [9.48, 3.697, 8.295], [8.848, 3.365, 5.185], [9.823, 1.668, 11.99], [4.233, 8.568, 6.854], [8.072, 8.636, 10.526], [6.058, 4.979, 11.436], [7.244, 10.468, 6.184], [8.555, 5.945, 5.414], [9.135, 7.288, 6.134], [2.318, 2.604, 11.456], [5.443, 2.37, 8.944], [8.223, 7.359, 7.493], [0.26, 7.228, 6.312], [1.817, 6.752, 6.347], [8.934, 8.699, 5.332], [9.942, 0.141, 11.472], [0.624, 1.8, 25.762], [7.127, 6.924, 20.792], [3.218, 3.55, 24.678], [1.991, 7.382, 20.773], [8.466, 7.05, 24.654], [8.742, 5.774, 20.336], [2.102, 5.298, 24.382], [8.522, 6.934, 22.523], [7.347, 5.301, 24.37], [4.386, 5.546, 22.05], [4.589, 3.554, 26.151], [7.031, 10.544, 26.188], [5.883, 1.798, 25.774], [0.506, 6.743, 21.92], [3.219, 7.052, 24.675], [10.018, 1.998, 22.094], [8.464, 10.55, 24.653], [1.775, 3.547, 26.199], [3.536, 3.788, 22.476], [5.685, 7.415, 22.121], [7.91, 4.064, 18.668], [5.883, 5.3, 25.771], [9.833, 3.549, 26.129], [0.628, 5.297, 25.764], [5.119, 0.3, 13.83], [1.127, 1.625, 20.872], [3.201, 4.54, 16.114], [4.628, 1.806, 24.192], [4.629, 8.8, 24.191], [7.032, 7.05, 26.185], [1.774, 7.05, 26.191], [9.071, 1.592, 20.297], [7.348, 8.799, 24.367], [9.875, 1.803, 24.173], [3.512, 1.848, 20.635], [8.674, 3.481, 22.494], [9.876, 8.804, 24.174], [7.138, 1.56, 15.24], [6.38, 1.915, 20.634], [5.885, 8.797, 25.769], [8.063, 8.55, 18.182], [7.031, 3.551, 26.187], [0.627, 8.801, 25.762], [6.71, 7.348, 18.939], [3.216, 10.553, 24.674], [4.587, 10.553, 26.146], [7.632, 10.433, 18.795], [1.773, 10.55, 26.195], [9.776, 8.582, 22.023], [10.431, 3.986, 20.18], [7.47, 10.815, 20.797], [9.012, 10.58, 22.393], [9.834, 7.051, 26.129], [4.588, 7.051, 26.151], [3.626, 10.269, 22.51], [-0.042, 2.268, 18.924], [2.889, 5.435, 20.607], [6.212, 3.467, 19.522], [3.013, 9.714, 20.165], [9.833, 5.117, 21.996], [8.465, 3.551, 24.654], [2.204, 3.509, 20.973], [2.1, 1.802, 24.379], [9.876, 5.298, 24.176], [0.806, 3.666, 22.449], [2.103, 8.804, 24.381], [4.626, 5.304, 24.192], [5.605, 9.531, 20.501], [9.832, 10.556, 26.128], [7.347, 1.799, 24.376], [5.972, 4.679, 15.477], [3.344, 2.867, 17.324], [4.278, 3.446, 13.667], [10.295, 3.989, 17.621], [3.632, 0.915, 18.14], [5.084, 9.338, 22.19], [0.347, 4.161, 11.725], [10.273, 10.502, 15.218], [1.653, 1.768, 16.346], [1.972, 2.925, 18.835], [2.323, 10.55, 14.248], [0.457, 6.415, 19.053], [4.561, 3.714, 18.554], [5.97, 5.079, 20.83], [7.584, 0.916, 17.01], [2.624, 11.236, 19.568], [8.802, 6.454, 17.525], [8.357, 8.684, 20.519], [6.404, 1.922, 17.806], [3.231, 7.249, 22.395], [1.87, 9.369, 16.687], [9.377, 5.173, 18.567], [4.283, 6.389, 13.95], [9.191, 1.545, 17.36], [10.062, 8.712, 17.883], [1.39, 10.673, 15.643], [7.464, 9.627, 16.541], [4.42, 4.775, 14.826], [6.408, 10.376, 22.687], [0.804, 8.996, 20.972], [1.206, 6.763, 16.33], [1.055, 7.645, 17.753], [5.578, 1.838, 14.258], [2.552, 7.743, 18.736], [4.55, 2.125, 15.74]]}, "run_times": ["melt and quench of 2 cells with the learned potential PET-MAD, 64 runs (177 atoms): 2,484 to 8,202 s each on 4 vCPUs (AMD EPYC, Intel Xeon).", "r²SCAN relaxation, 128 runs (177 atoms): 149 to 1,150 s each on 16 vCPUs (AMD EPYC, Intel Xeon).", "HSE06 single point, 4 runs (177 atoms): 838 to 1,922 s each on 16 vCPUs (AMD EPYC, Intel Xeon)."]}